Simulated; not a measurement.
{"material": "amorphous SiO₂/largely crystalline HfO₂ with an oxide layer of 75% Cs and 25% Mg", "family": "dipole layers between amorphous silica and largely crystalline hafnia", "design": {"dopant": "Cs", "codopant": "Mg", "share": 25}, "added_cations_1e14_per_cm2": {"Cs": 5.44, "Mg": 1.81}, "method": "Learned potentials made this structure. NEP89 quenched the two films, and PET-MAD relaxed them, and then, with every mass set to 25 u, melted the middle of the stack at 5000 K, held it at 3200 K for 4.5 ps, cooled it to 1400 K in 9 ps and then to 100 K, and relaxed it. r²SCAN at 500 eV (PAW, Γ point, dipole correction) then relaxed it for up to 12 steps, towards 0.12 eV/Å. Atoms tagged 0 stayed where the potentials put them, and those tagged 2 moved as one body. The undoped stacks' and crystalline oxides' values were calculated beforehand in the DFT code, with the same PAW files. A threshold shift is the vacuum step of a blank, which is the same stack with a layer of HfO₂, less this stack's.", "check_against_measurements": "This method missed its check: for six elements, differences between mean shifts were 0.32 V off, where 0.25 was allowed and predicting no change gives 0.44. That supports a large change's direction, and not its size. The other quantities are unchecked. No measured shift was compared for Cs.", "limits": "There is no silicon channel, gate metal or fixed charge, and the layer was put at the interface by hand. The potentials have no explicit long-range electrostatics. PET-MAD's energies favour large dipoles more than r²SCAN's do, so it probably exaggerates differences between layers. The slab's free faces can set its gap. The melt's height is fixed by an assumed volume for each oxide, which the added thickness mostly repeats.", "note": "This is one small glass. Its step scatters from glass to glass by 0.6 to 1.2 V, depending on the layer, so only the mean of many is a prediction. A state's shares are as the DFT code divides it among the atoms, and another division would give other shares.", "zero_of_the_shifts": "The blank only adds HfO₂ to HfO₂, which should shift nothing, yet its vacuum step lies 0.26 ± 0.05 V from that of the stack with no layer, for an unknown cause. So the zero of these shifts is unsure by about that much, and those from the blank were mostly more negative than the measured ones.", "threshold_shift_of_all_cells_V": {"mean": -1.752, "standard_error": 0.116, "cells": 122, "mean_from_the_stack_with_no_layer": -1.481}, "r2SCAN": {"vacuum_step_hafnia_less_silica_eV": -0.733, "slab_gap_eV": 3.935, "highest_filled_state_shares": {"O": 0.9, "Si": 0.04, "Hf": 0.0, "Mg": 0.0, "Cs": 0.05}, "lowest_empty_state_shares": {"O": 0.48, "Si": 0.02, "Hf": 0.25, "Mg": 0.02, "Cs": 0.23}, "threshold_shift_V": -0.663, "largest_force_left_eV_per_angstrom": 0.073, "dopants": {"Cs": {"effective_coordination_number": 6.61, "oxygen_bond_angstrom": 3.133, "share_of_its_oxygens_on_Si": 0.42, "share_of_its_oxygens_on_Hf": 0.7}, "Mg": {"effective_coordination_number": 3.5, "oxygen_bond_angstrom": 1.989, "share_of_its_oxygens_on_Si": 0.86, "share_of_its_oxygens_on_Hf": 0.29}}, "Si_O_Si_bridges": 44, "oxygens_on_one_Si": 9, "O_O_bonds": 0}, "structure_from_the_learned_potentials": {"cell_angstrom": [10.5, 10.5, 30.0], "elements": "O O Si O Si O O O O O Si Si O O O O O O O Si O O Si O O O O O Si O O O O Si O Si O Si O O Si O O O Si O O O Si O Si Si Si Si Si O O O O O O O O O Si Si Si Si O Si O Si O O O Hf O O O O O O O Hf Hf O O O O O Hf Hf O O O O O O Hf Hf O O Hf O Hf O O Hf Hf O Hf Hf O O Hf O Hf O O Hf O O O O O O Hf O Hf O O Hf O O O Hf O Hf Hf O O Hf Hf O Mg Cs Cs Mg O O O Cs O Cs Cs O Cs", "tags": "1110110010000111110001001100101010111010100110110100000000110000011111112122121211122221112122111121111112211221122212222121222211221112112221121111111111111", "positions_angstrom": [[9.584, 3.766, 11.939], [10.112, 4.378, 9.481], [2.173, 0.555, 9.636], [2.556, 7.418, 8.838], [0.21, 2.331, 11.579], [9.437, 0.137, 14.892], [2.048, 0.667, 8.011], [3.734, 3.728, 6.077], [1.596, 9.576, 9.928], [0.396, 8.59, 7.793], [4.088, 7.032, 8.487], [5.14, 9.681, 6.958], [4.251, 5.845, 7.4], [4.89, 0.095, 12.133], [3.929, 8.078, 11.852], [3.722, 0.343, 16.224], [0.249, 7.367, 10.088], [0.88, 5.942, 12.201], [7.866, 5.01, 7.688], [4.957, 4.532, 6.762], [5.914, 10.472, 8.16], [8.302, 10.406, 9.359], [1.022, 4.642, 8.651], [4.654, 8.32, 7.697], [9.298, 1.774, 10.721], [6.064, 9.327, 10.287], [7.579, 8.41, 7.989], [7.849, 2.363, 8.427], [3.191, 9.517, 15.408], [9.134, 9.117, 5.916], [0.638, 1.64, 15.824], [1.551, 3.405, 7.739], [7.521, 4.241, 10.091], [1.189, 8.236, 9.141], [9.163, 2.992, 14.593], [10.313, 7.067, 11.607], [3.447, 5.411, 11.914], [7.139, 3.821, 8.507], [1.5, 3.474, 12.073], [9.204, 5.132, 5.545], [1.973, 4.915, 11.491], [6.347, 9.361, 5.883], [3.873, 10.435, 6.285], [2.045, 4.949, 9.852], [3.703, 9.513, 12.588], [7.524, 7.031, 5.802], [5.858, 6.232, 12.346], [1.283, 1.629, 10.462], [2.306, 0.413, 6.427], [3.823, 0.641, 9.896], [7.704, 5.474, 6.14], [7.001, 9.549, 8.983], [0.225, 5.644, 5.933], [2.143, 3.384, 6.197], [7.676, 8.526, 6.363], [5.615, 3.677, 7.978], [6.231, 4.824, 5.733], [2.024, 1.841, 5.694], [4.795, 6.599, 9.872], [8.951, 6.148, 11.336], [0.423, 7.21, 5.477], [0.58, 5.734, 7.526], [1.295, 9.807, 5.761], [1.266, 4.502, 5.368], [0.193, 8.676, 6.201], [4.578, 6.606, 11.527], [9.017, 4.648, 10.664], [8.049, 1.449, 9.79], [10.12, 8.283, 12.583], [10.035, 1.654, 14.602], [6.497, 1.405, 10.488], [5.265, 0.287, 10.574], [9.206, 6.821, 22.797], [1.604, 9.78, 18.099], [7.456, 9.574, 24.571], [5.709, 8.285, 24.191], [3.925, 0.185, 21.091], [2.21, 4.301, 22.608], [3.932, 5.769, 21.071], [3.96, 1.891, 24.63], [0.001, 2.942, 20.414], [6.298, 8.181, 19.87], [7.56, 0.328, 20.912], [9.212, 3.042, 24.195], [0.458, 0.457, 23.097], [5.714, 4.293, 22.611], [0.462, 1.891, 24.624], [9.265, 5.497, 18.475], [4.17, 9.362, 14.138], [9.701, 8.466, 16.883], [9.207, 8.286, 24.19], [10.218, 6.571, 17.078], [3.953, 9.575, 24.565], [7.457, 7.134, 24.618], [2.357, 1.436, 19.291], [4.074, 9.597, 18.921], [10.184, 5.645, 15.394], [7.56, 5.714, 20.955], [7.458, 5.702, 23.091], [2.934, 8.125, 18.024], [4.754, 2.767, 17.738], [4.229, 2.925, 20.635], [5.786, 3.014, 19.47], [0.409, 0.326, 20.939], [2.157, 10.049, 20.321], [3.955, 7.136, 24.617], [3.958, 4.331, 24.563], [2.236, 2.953, 20.631], [3.91, 0.999, 18.065], [0.454, 9.576, 24.562], [3.956, 5.704, 23.091], [9.181, 4.605, 20.301], [7.919, 2.954, 19.854], [7.462, 1.889, 24.632], [3.959, 0.457, 23.103], [0.46, 4.332, 24.559], [0.149, 10.302, 16.754], [5.712, 9.544, 22.613], [2.209, 6.824, 22.793], [5.712, 3.039, 24.198], [2.211, 1.571, 22.809], [2.197, 4.293, 19.292], [5.708, 6.818, 22.801], [1.976, 8.12, 20.1], [2.206, 9.547, 22.607], [9.21, 4.296, 22.608], [2.211, 3.043, 24.193], [5.711, 1.568, 22.816], [5.661, 6.316, 20.16], [1.496, 6.621, 17.954], [9.209, 1.572, 22.811], [7.46, 0.454, 23.104], [6.052, 4.886, 18.905], [0.392, 5.7, 20.923], [1.574, 9.542, 15.229], [2.207, 8.288, 24.187], [4.024, 6.735, 18.86], [5.733, 9.964, 20.429], [0.457, 5.706, 23.086], [7.463, 4.33, 24.566], [9.202, 9.547, 22.611], [9.231, 1.344, 20.093], [2.222, 6.114, 20.06], [0.458, 7.136, 24.613], [10.041, 4.562, 13.764], [2.414, 4.019, 16.302], [7.12, 4.602, 16.223], [0.596, 9.79, 13.382], [0.139, 1.445, 13.018], [9.484, 0.612, 18.292], [5.806, 0.922, 18.997], [7.261, 8.537, 12.964], [2.254, 10.08, 12.488], [9.268, 8.25, 20.117], [5.717, 3.414, 12.562], [3.632, 8.182, 16.226], [6.938, 10.034, 16.469]]}, "structure_after_r2SCAN": {"cell_angstrom": [10.5, 10.5, 30.0], "elements": "O O Si O Si O O O O O Si Si O O O O O O O Si O O Si O O O O O Si O O O O Si O Si O Si O O Si O O O Si O O O Si O Si Si Si Si Si O O O O O O O O O Si Si Si Si O Si O Si O O O Hf O O O O O O O Hf Hf O O O O O Hf Hf O O O O O O Hf Hf O O Hf O Hf O O Hf Hf O Hf Hf O O Hf O Hf O O Hf O O O O O O Hf O Hf O O Hf O O O Hf O Hf Hf O O Hf Hf O Mg Cs Cs Mg O O O Cs O Cs Cs O Cs", "tags": "1110110010000111110001001100101010111010100110110100000000110000011111112122121211122221112122111121111112211221122212222121222211221112112221121111111111111", "positions_angstrom": [[9.603, 3.74, 11.878], [10.098, 4.358, 9.438], [2.18, 0.549, 9.636], [2.556, 7.418, 8.838], [0.216, 2.307, 11.55], [9.321, 0.062, 14.772], [2.048, 0.667, 8.011], [3.734, 3.728, 6.077], [1.575, 9.579, 9.927], [0.396, 8.59, 7.793], [4.088, 7.032, 8.487], [5.14, 9.681, 6.958], [4.251, 5.845, 7.4], [4.891, 0.051, 12.153], [3.854, 8.075, 11.739], [3.604, 0.207, 16.139], [0.26, 7.332, 10.065], [0.879, 5.915, 12.194], [7.866, 5.01, 7.688], [4.957, 4.532, 6.762], [5.914, 10.472, 8.16], [8.3, 10.407, 9.345], [1.022, 4.642, 8.651], [4.654, 8.32, 7.697], [9.3, 1.748, 10.708], [6.068, 9.323, 10.286], [7.579, 8.41, 7.989], [7.849, 2.363, 8.427], [3.038, 9.4, 15.327], [9.134, 9.117, 5.916], [0.461, 1.569, 15.815], [1.551, 3.405, 7.739], [7.513, 4.242, 10.085], [1.189, 8.236, 9.141], [9.103, 2.9, 14.408], [10.315, 7.032, 11.58], [3.458, 5.403, 11.911], [7.139, 3.821, 8.507], [1.497, 3.454, 12.086], [9.204, 5.132, 5.545], [1.986, 4.891, 11.5], [6.347, 9.361, 5.883], [3.873, 10.435, 6.285], [2.034, 4.935, 9.862], [3.671, 9.478, 12.542], [7.524, 7.031, 5.802], [5.849, 6.318, 12.343], [1.288, 1.649, 10.421], [2.306, 0.413, 6.427], [3.826, 0.616, 9.907], [7.704, 5.474, 6.14], [7.001, 9.549, 8.983], [0.225, 5.644, 5.933], [2.143, 3.384, 6.197], [7.676, 8.526, 6.363], [5.615, 3.677, 7.978], [6.231, 4.824, 5.733], [2.024, 1.841, 5.694], [4.804, 6.568, 9.855], [8.956, 6.116, 11.313], [0.423, 7.21, 5.477], [0.58, 5.734, 7.526], [1.295, 9.807, 5.761], [1.266, 4.502, 5.368], [0.193, 8.676, 6.201], [4.567, 6.617, 11.503], [9.023, 4.632, 10.626], [8.043, 1.442, 9.788], [10.112, 8.258, 12.534], [9.962, 1.559, 14.509], [6.498, 1.399, 10.506], [5.268, 0.275, 10.599], [8.978, 6.655, 22.717], [1.385, 9.658, 17.992], [7.228, 9.408, 24.49], [5.481, 8.119, 24.111], [3.707, 0.012, 21.015], [1.983, 4.135, 22.527], [3.713, 5.639, 20.99], [3.732, 1.725, 24.549], [-0.232, 2.787, 20.342], [6.087, 8.048, 19.747], [7.334, 0.169, 20.837], [8.985, 2.876, 24.115], [0.23, 0.291, 23.016], [5.486, 4.127, 22.53], [0.234, 1.725, 24.544], [9.052, 5.312, 18.405], [4.063, 9.202, 14.092], [9.504, 8.321, 16.8], [8.979, 8.12, 24.109], [9.997, 6.414, 17.018], [3.726, 9.409, 24.485], [7.23, 6.967, 24.537], [2.136, 1.274, 19.236], [3.85, 9.445, 18.841], [10.09, 5.506, 15.343], [7.338, 5.576, 20.88], [7.23, 5.536, 23.011], [2.685, 7.985, 17.948], [4.455, 2.643, 17.752], [3.967, 2.758, 20.643], [5.502, 2.862, 19.468], [0.173, 0.17, 20.861], [1.931, 9.903, 20.253], [3.727, 6.969, 24.537], [3.73, 4.164, 24.483], [1.969, 2.798, 20.552], [3.683, 0.85, 17.988], [0.226, 9.41, 24.481], [3.729, 5.538, 23.011], [8.947, 4.448, 20.249], [7.689, 2.8, 19.798], [7.234, 1.723, 24.552], [3.731, 0.291, 23.023], [0.232, 4.166, 24.478], [-0.077, 10.188, 16.668], [5.484, 9.378, 22.532], [1.981, 6.658, 22.713], [5.485, 2.873, 24.117], [1.983, 1.405, 22.729], [1.982, 4.15, 19.221], [5.48, 6.651, 22.72], [1.745, 7.977, 19.997], [1.978, 9.381, 22.527], [8.983, 4.13, 22.527], [1.983, 2.877, 24.113], [5.483, 1.402, 22.736], [5.433, 6.175, 20.075], [1.262, 6.472, 17.888], [8.981, 1.406, 22.731], [7.232, 0.288, 23.024], [5.808, 4.715, 18.873], [0.166, 5.544, 20.848], [1.427, 9.477, 15.135], [1.979, 8.121, 24.106], [3.808, 6.615, 18.777], [5.508, 9.818, 20.351], [0.229, 5.54, 23.005], [7.235, 4.164, 24.485], [8.974, 9.381, 22.53], [9.0, 1.192, 20.034], [1.998, 5.967, 19.996], [0.231, 6.97, 24.533], [10.009, 4.5, 13.695], [2.424, 4.072, 16.212], [7.597, 3.219, 16.714], [0.578, 9.768, 13.285], [0.144, 1.382, 12.961], [9.259, 0.517, 18.205], [5.582, 0.784, 18.924], [7.302, 8.627, 13.002], [2.249, 10.105, 12.436], [9.057, 8.089, 20.058], [5.931, 3.512, 12.691], [3.412, 8.047, 16.156], [6.492, 8.975, 16.71]]}, "run_times": ["melt and quench of 2 cells with the learned potential PET-MAD, 64 runs (157 atoms): 2,923 to 5,324 s each on 4 vCPUs (AMD EPYC, Intel Xeon).", "r²SCAN relaxation, 126 runs (157 atoms): 111 to 1,093 s each on 16 vCPUs (AMD EPYC, Intel Xeon).", "HSE06 single point, 4 runs (157 atoms): 379 to 848 s each on 16 vCPUs (AMD EPYC, Intel Xeon)."]}